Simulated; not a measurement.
{"fragment": "C", "formula": "C", "face": "ZrSi₂(021)", "about": "Part of a network of reactions for the thermal atomic layer deposition of ZrSi2 on itself. The slab was cut from the crystal at rev-vdW-DF2's lattice (a = 3.698, b = 14.789, c = 3.674 Å), and is 8.9 Å thick, with its lowest 56% of atoms held and Si outermost. In rev-vdW-DF2 it had the lowest surface energy, by only 2.8%, of 36 endings of 9 low-index faces that aren't polar, each in its smallest cell, at chemical potentials midway between those of the film's equilibria with its two neighbouring solids. In rev-vdW-DF2's tests of this slab with Cl, CO and an adatom, a finer k-mesh than the energies' moved an energy of adsorption by up to 0.02 eV (1.3%), a wider cell (where the site was the same) by 0.03 eV (2.3%), and more held layers by 0.10 eV (7.1%), where the percentages are of those energies' mean size. By rev-vdW-DF2's static energies this ending would take up more Si even at the film's Si-poor limit, so a lone fragment here binds to a face that would probably be partly covered.", "method": "Plane-wave PAW DFT. rev-vdW-DF2 made the structures and vibrations, from starts that learned potentials proposed, and r²SCAN+rVV10, optB88-vdW and RPBE are single points on those structures. optB88-vdW is close kin to rev-vdW-DF2, so their agreement shows little, and RPBE has no dispersion, so it binds large fragments too weakly. A star marks what is adsorbed. Each fragment is alone in its cell on a clean face, where a film that grows is crowded and rough. Energies are electronic, with no zero-point energy unless they say so. The slab is Zr18Si36, with its lowest 30 atoms held, in a cell of 0.92 nm² by 22.5 Å, with a dipole correction. Its k-mesh is 2×2 shifted for structures and 3×3 for energies, which are extrapolated from a Gaussian smearing of 0.2 eV. Each energy had a search for lower electronic states. rev-vdW-DF2's also tested for a magnet, and the other methods have spin only where it found one. Free molecules and solids were relaxed in rev-vdW-DF2 too, in cells and meshes of their own, and each method has one cutoff for them and the slab. Atoms count as bonded within 1.22 times the sum of their covalent radii plus 0.1 Å, and hollows of different stacking aren't told apart. Wavenumbers are with the slab held still, so by the reduced mass the stretch of a bond to one of its atoms is too low, by up to about half where that atom is much the lighter.", "search": "The learned potential PET-MAD relaxed 32 starts, which were made by docking it at random sites. Another learned potential relaxed 48 more starts. DFT relaxed 2 of the proposed structures.", "known_errors": ["Against 9 binding energies of H, O and small molecules on Ru, Rh and Ir, derived from measurements, the mean absolute error was 0.33 eV (29% of the mean size) in rev-vdW-DF2, 0.49 (43%) in r²SCAN+rVV10, 0.33 (29%) in optB88-vdW and 0.29 (25%) in RPBE. In rev-vdW-DF2, all of them were too strong. RPBE's error is mostly that of NH₃ and two alkanes, which it binds too weakly or not at all. In rev-vdW-DF2, 7 differences between them of over 0.2 eV (0.61 on average) were 25% off, and 100% had the right sign. So rev-vdW-DF2 missed our pass mark (0.2 eV and 25%, with differences under 50% off and 85% right in sign). Trends between faces are barely tested. No measured case had a halogen, a precursor or a large ligand, or was on Mo or a compound.", "A random 75 early fragments were searched again, about three times as hard and from another seed. In rev-vdW-DF2 that found a state over 0.1 eV lower (3% of a mean formation energy) in 6 of them, by at most 0.8 eV. The larger ones among them had had about 50 to 65 starts on PET-MAD, where later ones have 112."], "formation_energy_eV": {"reaction": "CH4(g) → C* + 2 H2(g)", "rev-vdW-DF2": 1.34, "r²SCAN+rVV10": 1.46, "optB88-vdW": 1.3, "RPBE": 1.67, "range": "0.37 eV, 26% of their mean size (0.16 eV without RPBE)", "signs": "agree"}, "in_rev-vdW-DF2": {"bonded": "C to 2 Si and 2 Zr", "bonds_to_the_slab_Å": {"C1–Si(s)": [1.79, 1.84], "C1–Zr(s)": [2.35, 2.35]}, "bader_charge_e": -2.25, "work_function_eV": {"clean": 4.95, "with_it": 4.84}, "d_band_centre_of_the_bonded_atoms_when_clean_eV": 1.29, "largest_move_of_a_slab_atom_Å": 0.23, "wavenumbers_cm-1": "362 368 848", "poses_and_their_eV_above_it_on_the_structures_mesh": [["C to 2 Si and 2 Zr", 0.0], ["C to 2 Si and 2 Zr", 0.16]], "structure_Å": "C1 0.00 0.00 0.07; Zr(s) -0.84 -1.69 -1.32; Zr(s) 1.25 1.42 -1.32; Si(s) -1.46 0.98 -0.24; Si(s) 1.52 -1.02 0.14"}, "run_times": ["a search for a fragment's poses with the learned potential PET-MAD (55 atoms): 55 s on 16 vCPUs (Intel Xeon).", "relaxations with a learned potential, and not DFT (55 atoms): 5 s on one shared H100.", "rev-vdW-DF2 relaxation of a slab, 3 runs (54 to 55 atoms): 18 to 52 s each on 16 vCPUs (AMD EPYC).", "rev-vdW-DF2 single point on a slab, with a search for lower electronic states, 3 runs (54 to 55 atoms): 11 to 236 s each on 16 vCPUs (AMD EPYC, Intel Xeon).", "r²SCAN+rVV10 single point on a slab, with a search for lower electronic states, 2 runs (54 to 55 atoms): 40 to 85 s each on 16 vCPUs (AMD EPYC).", "optB88-vdW single point on a slab, with a search for lower electronic states, 2 runs (54 to 55 atoms): 32 to 50 s each on 16 vCPUs (AMD EPYC, Intel Xeon).", "RPBE single point on a slab, with a search for lower electronic states, 2 runs (54 to 55 atoms): 12 to 21 s each on 16 vCPUs (AMD EPYC).", "rev-vdW-DF2 force constants of an adsorbate by finite differences in the DFT code (55 atoms): 77 s on 16 vCPUs (Intel Xeon)."]}